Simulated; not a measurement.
{"series": "A free film of a compound in the phase monoclinic (P2₁/c) with (100) faces, 7 layers of cations thick, at its crystal's own lattice, bare", "what_changes": "the compound", "about": "These values are gathered from the members' own records, and the series may have further members that aren't given here. A pair of members is compared in the methods that have both. The methods disagree on it if two put it in opposite orders, each by more than any stated margin, and it's otherwise too close to tell if one is within that margin. Signs are counted likewise. A percentage is null where the mean size is within the margin. Agreement between methods doesn't show that they're right.", "quantities": [{"quantity": "the mean surface energy of its two faces, in J/m²", "methods_and_checks": ["Single points, in VASP unless another code is named, on r²SCAN+rVV10 structures that the learned potential PET-MAD searched, at 0 K with static nuclei. One-shot HSE06 is HSE06's energy and levels on r²SCAN+rVV10's orbitals, without self-consistency. r²SCAN+rVV10's bare surface energies, as means over Wulff shapes, against 17 measured on oxides, nearly all by calorimetry on powders: 28% off on average (our mark is 25%), and 7 are too large in size; the changes between them are 79% off (mark 50%), and 37 of 49 go the right way. This missed our marks. The measurements disagree too: monoclinic ZrO2 has 3.45 J/m² by its heat of solution (Radha et al., 2009), and 1.93 by that of adsorbing water (Drazin and Castro, 2015). r²SCAN+rVV10's shifts of the outer atoms, against 18 from diffraction on TiO2, Al2O3, MgO and ZnO: 64% off on average (our mark is 40%), and 12 are too large in size; 16 of 18 have the right sign. This missed our marks. A search with twice the effort, from another seed, found a lower form, by over 0.02 J/m², in 0 of 40 bare films that keep their phase. The largest gain was 0.00 J/m², or 0% of their mean surface energy. The records give the forms so found, but a film with no such start may have missed as much."], "members": [{"member": "HfO2", "note": "Its cut leaves two unlike faces.", "r²SCAN+rVV10": 2.429, "r²SCAN": 2.184, "PBEsol": 2.038, "LDA": 2.292, "one-shot HSE06": 2.044, "HSE06": 2.038}, {"member": "ZrO2", "note": "Its cut leaves two unlike faces.", "r²SCAN+rVV10": 2.178, "r²SCAN": 1.952, "PBEsol": 1.832, "LDA": 2.089, "one-shot HSE06": 1.853, "HSE06": 1.85}, {"member": "Hf0.5Zr0.5O2", "note": "Its cut leaves two unlike faces.", "r²SCAN+rVV10": 2.287, "r²SCAN": 2.052, "PBEsol": 1.921, "LDA": 2.176, "one-shot HSE06": 1.935, "HSE06": 1.931}], "agreement": {"margin": 0.02, "all methods": {"on_each_member's_sign": {"agree": 3, "disagree": 0}, "on_each_pair's_order": {"agree": 3, "disagree": 0}}, "r²SCAN against r²SCAN+rVV10": {"on_each_member's_sign": {"agree": 3, "disagree": 0}, "on_each_pair's_order": {"agree": 3, "disagree": 0}, "mean_difference": -0.235, "mean_absolute_difference_as_percent_of_the_mean_size": 10.2, "mean_absolute_difference_in_changes_between_members_as_percent_of_their_mean_size": 7.6}, "PBEsol against r²SCAN+rVV10": {"on_each_member's_sign": {"agree": 3, "disagree": 0}, "on_each_pair's_order": {"agree": 3, "disagree": 0}, "mean_difference": -0.368, "mean_absolute_difference_as_percent_of_the_mean_size": 16.0, "mean_absolute_difference_in_changes_between_members_as_percent_of_their_mean_size": 17.9}, "LDA against r²SCAN+rVV10": {"on_each_member's_sign": {"agree": 3, "disagree": 0}, "on_each_pair's_order": {"agree": 3, "disagree": 0}, "mean_difference": -0.112, "mean_absolute_difference_as_percent_of_the_mean_size": 4.9, "mean_absolute_difference_in_changes_between_members_as_percent_of_their_mean_size": 19.1}, "one-shot HSE06 against r²SCAN+rVV10": {"on_each_member's_sign": {"agree": 3, "disagree": 0}, "on_each_pair's_order": {"agree": 3, "disagree": 0}, "mean_difference": -0.354, "mean_absolute_difference_as_percent_of_the_mean_size": 15.4, "mean_absolute_difference_in_changes_between_members_as_percent_of_their_mean_size": 23.9}, "HSE06 against r²SCAN+rVV10": {"on_each_member's_sign": {"agree": 3, "disagree": 0}, "on_each_pair's_order": {"agree": 3, "disagree": 0}, "mean_difference": -0.358, "mean_absolute_difference_as_percent_of_the_mean_size": 15.6, "mean_absolute_difference_in_changes_between_members_as_percent_of_their_mean_size": 25.1}}}, {"quantity": "the film's energy over the compound's usual crystal, in meV per cation", "methods_and_checks": ["Single points, in VASP unless another code is named, on r²SCAN+rVV10 structures that the learned potential PET-MAD searched, at 0 K with static nuclei. One-shot HSE06 is HSE06's energy and levels on r²SCAN+rVV10's orbitals, without self-consistency. r²SCAN+rVV10's bare surface energies, as means over Wulff shapes, against 17 measured on oxides, nearly all by calorimetry on powders: 28% off on average (our mark is 25%), and 7 are too large in size; the changes between them are 79% off (mark 50%), and 37 of 49 go the right way. This missed our marks. The measurements disagree too: monoclinic ZrO2 has 3.45 J/m² by its heat of solution (Radha et al., 2009), and 1.93 by that of adsorbing water (Drazin and Castro, 2015). r²SCAN+rVV10's shifts of the outer atoms, against 18 from diffraction on TiO2, Al2O3, MgO and ZnO: 64% off on average (our mark is 40%), and 12 are too large in size; 16 of 18 have the right sign. This missed our marks. A search with twice the effort, from another seed, found a lower form, by over 0.02 J/m², in 0 of 40 bare films that keep their phase. The largest gain was 0.00 J/m², or 0% of their mean surface energy. The records give the forms so found, but a film with no such start may have missed as much."], "members": [{"member": "HfO2", "note": "Its cut leaves two unlike faces.", "r²SCAN+rVV10": 589.1, "r²SCAN": 529.8, "PBEsol": 494.5, "LDA": 556.1, "one-shot HSE06": 495.7, "HSE06": 494.5}, {"member": "ZrO2", "note": "Its cut leaves two unlike faces.", "r²SCAN+rVV10": 537.9, "r²SCAN": 482.0, "PBEsol": 452.4, "LDA": 515.9, "one-shot HSE06": 457.5, "HSE06": 456.8}, {"member": "Hf0.5Zr0.5O2", "note": "Its cut leaves two unlike faces.", "r²SCAN+rVV10": 559.5, "r²SCAN": 502.0, "PBEsol": 470.0, "LDA": 532.4, "one-shot HSE06": 473.6, "HSE06": 472.5}], "agreement": {"margin": 3.0, "all methods": {"on_each_member's_sign": {"agree": 3, "disagree": 0}, "on_each_pair's_order": {"agree": 3, "disagree": 0}}, "r²SCAN against r²SCAN+rVV10": {"on_each_member's_sign": {"agree": 3, "disagree": 0}, "on_each_pair's_order": {"agree": 3, "disagree": 0}, "mean_difference": -57.6, "mean_absolute_difference_as_percent_of_the_mean_size": 10.2, "mean_absolute_difference_in_changes_between_members_as_percent_of_their_mean_size": 6.6}, "PBEsol against r²SCAN+rVV10": {"on_each_member's_sign": {"agree": 3, "disagree": 0}, "on_each_pair's_order": {"agree": 3, "disagree": 0}, "mean_difference": -89.9, "mean_absolute_difference_as_percent_of_the_mean_size": 16.0, "mean_absolute_difference_in_changes_between_members_as_percent_of_their_mean_size": 17.8}, "LDA against r²SCAN+rVV10": {"on_each_member's_sign": {"agree": 3, "disagree": 0}, "on_each_pair's_order": {"agree": 3, "disagree": 0}, "mean_difference": -27.4, "mean_absolute_difference_as_percent_of_the_mean_size": 4.9, "mean_absolute_difference_in_changes_between_members_as_percent_of_their_mean_size": 21.5}, "one-shot HSE06 against r²SCAN+rVV10": {"on_each_member's_sign": {"agree": 3, "disagree": 0}, "on_each_pair's_order": {"agree": 3, "disagree": 0}, "mean_difference": -86.6, "mean_absolute_difference_as_percent_of_the_mean_size": 15.4, "mean_absolute_difference_in_changes_between_members_as_percent_of_their_mean_size": 25.4}, "HSE06 against r²SCAN+rVV10": {"on_each_member's_sign": {"agree": 3, "disagree": 0}, "on_each_pair's_order": {"agree": 3, "disagree": 0}, "mean_difference": -87.6, "mean_absolute_difference_as_percent_of_the_mean_size": 15.6, "mean_absolute_difference_in_changes_between_members_as_percent_of_their_mean_size": 26.4}}}, {"quantity": "the film's gap, in eV", "methods_and_checks": ["Single points, in VASP unless another code is named, on r²SCAN+rVV10 structures that the learned potential PET-MAD searched, at 0 K with static nuclei. One-shot HSE06 is HSE06's energy and levels on r²SCAN+rVV10's orbitals, without self-consistency. The crystals' ionisation energies in HSE06, one-shot or self-consistent, against 9 from photoemission on oxides and GaN: 7% off on average (our mark is 10%), and 3 are too large in size; the changes between them are 71% off (mark 50%), and 24 of 27 go the right way. This missed our marks. A search with twice the effort, from another seed, found a lower form, by over 0.02 J/m², in 0 of 40 bare films that keep their phase. The largest gain was 0.00 J/m², or 0% of their mean surface energy. The records give the forms so found, but a film with no such start may have missed as much. One-shot gaps are wider than self-consistent ones by 10% in TiO2, 32% in CeO2, and within 5% of them in our other compounds that had both."], "members": [{"member": "HfO2", "note": "Its cut leaves two unlike faces.", "r²SCAN+rVV10": 4.19, "one-shot HSE06": 5.4, "HSE06": 5.27}, {"member": "ZrO2", "note": "Its cut leaves two unlike faces.", "r²SCAN+rVV10": 3.9, "one-shot HSE06": 5.09, "HSE06": 4.98}, {"member": "Hf0.5Zr0.5O2", "note": "Its cut leaves two unlike faces.", "r²SCAN+rVV10": 3.96, "one-shot HSE06": 5.16, "HSE06": 5.04}], "agreement": {"margin": 0.05, "all methods": {"on_each_member's_sign": {"agree": 3, "disagree": 0}, "on_each_pair's_order": {"agree": 3, "disagree": 0}}, "one-shot HSE06 against r²SCAN+rVV10": {"on_each_member's_sign": {"agree": 3, "disagree": 0}, "on_each_pair's_order": {"agree": 3, "disagree": 0}, "mean_difference": 1.2, "mean_absolute_difference_as_percent_of_the_mean_size": 29.9, "mean_absolute_difference_in_changes_between_members_as_percent_of_their_mean_size": 6.9}, "HSE06 against r²SCAN+rVV10": {"on_each_member's_sign": {"agree": 3, "disagree": 0}, "on_each_pair's_order": {"agree": 3, "disagree": 0}, "mean_difference": 1.08, "mean_absolute_difference_as_percent_of_the_mean_size": 26.9, "mean_absolute_difference_in_changes_between_members_as_percent_of_their_mean_size": 0.0}}}, {"quantity": "the crystal's ionisation energy through the film's faces, as their mean, in eV", "methods_and_checks": ["Single points, in VASP unless another code is named, on r²SCAN+rVV10 structures that the learned potential PET-MAD searched, at 0 K with static nuclei. One-shot HSE06 is HSE06's energy and levels on r²SCAN+rVV10's orbitals, without self-consistency. The crystals' ionisation energies in HSE06, one-shot or self-consistent, against 9 from photoemission on oxides and GaN: 7% off on average (our mark is 10%), and 3 are too large in size; the changes between them are 71% off (mark 50%), and 24 of 27 go the right way. This missed our marks. A search with twice the effort, from another seed, found a lower form, by over 0.02 J/m², in 0 of 40 bare films that keep their phase. The largest gain was 0.00 J/m², or 0% of their mean surface energy. The records give the forms so found, but a film with no such start may have missed as much. One-shot gaps are wider than self-consistent ones by 10% in TiO2, 32% in CeO2, and within 5% of them in our other compounds that had both."], "members": [{"member": "HfO2", "note": "Its cut leaves two unlike faces.", "r²SCAN+rVV10": 7.81, "one-shot HSE06": 8.54, "HSE06": 8.54}, {"member": "ZrO2", "note": "Its cut leaves two unlike faces.", "r²SCAN+rVV10": 7.64, "one-shot HSE06": 8.37, "HSE06": 8.36}, {"member": "Hf0.5Zr0.5O2", "note": "Its cut leaves two unlike faces.", "r²SCAN+rVV10": 7.71, "one-shot HSE06": 8.45, "HSE06": 8.44}], "agreement": {"margin": 0.05, "all methods": {"on_each_member's_sign": {"agree": 3, "disagree": 0}, "on_each_pair's_order": {"agree": 3, "disagree": 0}}, "one-shot HSE06 against r²SCAN+rVV10": {"on_each_member's_sign": {"agree": 3, "disagree": 0}, "on_each_pair's_order": {"agree": 3, "disagree": 0}, "mean_difference": 0.733, "mean_absolute_difference_as_percent_of_the_mean_size": 9.5, "mean_absolute_difference_in_changes_between_members_as_percent_of_their_mean_size": 5.9}, "HSE06 against r²SCAN+rVV10": {"on_each_member's_sign": {"agree": 3, "disagree": 0}, "on_each_pair's_order": {"agree": 3, "disagree": 0}, "mean_difference": 0.727, "mean_absolute_difference_as_percent_of_the_mean_size": 9.4, "mean_absolute_difference_in_changes_between_members_as_percent_of_their_mean_size": 5.9}}}, {"quantity": "the mean surface stress, in N/m", "methods_and_checks": ["Single points, in VASP unless another code is named, on r²SCAN+rVV10 structures that the learned potential PET-MAD searched, at 0 K with static nuclei. One-shot HSE06 is HSE06's energy and levels on r²SCAN+rVV10's orbitals, without self-consistency. It hasn't been checked against measurements. A search with twice the effort, from another seed, found a lower form, by over 0.02 J/m², in 0 of 40 bare films that keep their phase. The largest gain was 0.00 J/m², or 0% of their mean surface energy. The records give the forms so found, but a film with no such start may have missed as much."], "members": [{"member": "HfO2", "note": "Its cut leaves two unlike faces.", "r²SCAN+rVV10": 1.9}, {"member": "ZrO2", "note": "Its cut leaves two unlike faces.", "r²SCAN+rVV10": 1.62}, {"member": "Hf0.5Zr0.5O2", "note": "Its cut leaves two unlike faces.", "r²SCAN+rVV10": 1.72}]}]}